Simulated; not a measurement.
{"formula": "C10H14N2O4", "space_group": "P-1", "property": "effective masses", "method": {"name": "r²SCAN+rVV10 without spin–orbit coupling or phonons, as the bare bands' conductivity masses, averaged over each edge's carriers at 300 K", "program": "The DFT code and BoltzTraP2 26.3.1"}, "notes": ["A carrier's mass is the harmonic mean over directions.", "The distance to the next band is the least at one k-point, among the states within 0.1 eV of the edge.", "Values are capped at 50 mₑ. A heavier mass is only rough, and the interpolation's noise can make it far too light.", "Coordinates of k are in the reciprocal axes of the conventional cell."], "caution": "Some of these results are doubtful; see the notes after them.", "structure": {"cell": {"a": 5.109, "b": 9.676, "c": 10.401, "alpha": 74.38, "beta": 75.9, "gamma": 83.26}, "sites": [["C", "2i", 0.0274, 0.2776, 0.4164], ["C", "2i", 0.0835, 0.8121, 0.2874], ["C", "2i", 0.0919, 0.2965, 0.6412], ["C", "2i", 0.1489, 0.8318, 0.5153], ["C", "2i", 0.1541, 0.3441, 0.4866], ["C", "2i", 0.1828, 0.3451, 0.8457], ["C", "2i", 0.205, 0.8767, 0.3606], ["C", "2i", 0.3013, 0.4631, 0.8807], ["C", "2i", 0.4066, 0.816, 0.8715], ["C", "2i", 0.4548, 0.0448, 0.1591], ["H", "2i", 0.0328, 0.6572, 0.1074], ["H", "2i", 0.0681, 0.3116, 0.3057], ["H", "2i", 0.1248, 0.8453, 0.1769], ["H", "2i", 0.1645, 0.86, 0.7465], ["H", "2i", 0.2092, 0.5681, 0.8364], ["H", "2i", 0.249, 0.4467, 0.9918], ["H", "2i", 0.2799, 0.2411, 0.8874], ["H", "2i", 0.2729, 0.0662, 0.1175], ["H", "2i", 0.3444, 0.4416, 0.6319], ["H", "2i", 0.3643, 0.5029, 0.2605], ["H", "2i", 0.3893, 0.7626, 0.9799], ["H", "2i", 0.4528, 0.0148, 0.3722], ["H", "2i", 0.4069, 0.0306, 0.8904], ["H", "2i", 0.4676, 0.2564, 0.1866], ["O", "2i", 0.1426, 0.8374, 0.8467], ["O", "2i", 0.2639, 0.8981, 0.5727], ["O", "2i", 0.3154, 0.4427, 0.4314], ["O", "2i", 0.4133, 0.5382, 0.16], ["N", "2i", 0.2165, 0.3673, 0.6987], ["N", "2i", 0.3754, 0.9802, 0.3052]], "relaxed_in": "r²SCAN+rVV10", "starting_structure": "a measured one from the Crystallography Open Database"}, "values": {"electron_mass_mₑ": 2.1, "electron_masses_by_direction_mₑ": {"at 6° from b": 0.77, "at 2° from the normal to the ab plane": 12, "at 13° from a": 18}, "electron_density_of_states_mass_mₑ": 3.6, "effective_density_of_conduction_states_at_300_K_per_cm3": 1.7e+20, "conduction_bottom_at": "Γ", "distance_to_the_next_conduction_band_eV": 0.22, "hole_mass_mₑ": 5.6, "hole_masses_by_direction_mₑ": {"at 6° from b": 3.2, "along a": 4.7, "normal to the ab plane": "over 50"}, "hole_density_of_states_mass_mₑ": 5.3, "effective_density_of_valence_states_at_300_K_per_cm3": 3e+20, "valence_top_at": "zone-boundary point k = (0.5, 0, 0)", "distance_to_the_next_valence_band_eV": 0.05}, "ground_state": {"method": "r²SCAN+rVV10", "program": "dft", "energy_above_hull_meV_per_atom": 196, "magnetic_order": "none"}, "notes_on_the_results": {"notes": ["Holes, whose edge lies at the zone-boundary point k = (0.5, 0, 0): 3.24 mₑ at 6° from b, 4.72 along a and 75 normal to the ab plane, with a harmonic mean of 5.62. Their density-of-states mass, with all bands and valleys, is 5.26 mₑ. At the edge's own wavevector, the next band lies 0.14 eV lower. Among the states within 0.1 eV of the edge, that vertical distance falls to about 0.05 eV.", "The remaining notes are on the crystal's structure and ground state.", "Its volume ends 6% smaller than in the measured structure from which it began. The calculation leaves out thermal and zero-point expansion.", "Another structure of this formula, in space group P2_1/c, made of separate C₅H₇O₂N molecules, lies 63 meV per atom below the crystal.", "In our tests on crystals of molecules, so narrow a gap in r²SCAN+rVV10 was typically 25 to 40% narrower than HSE06's, which may itself be too narrow."], "on_the_method": {"known_error": "We have no test on crystals of molecules or on bands as narrow as its holes', whose masses depend strongly on the functional, and whose real carriers often hop as small polarons."}}, "run_times": {"this_property": ["r²SCAN+rVV10 single point with band energies, 5 runs (60 atoms, 20 k-points): from 22 s (bands at 62 k-points) to 54 s (bands at 307 k-points) on 16 vCPUs, summing to 3.0 min.", "BoltzTraP2, band interpolation and Boltzmann transport (60 atoms, 4 bands, 589 irreducible k-points): 8 s on 4 vCPUs (AMD EPYC).", "Together these used 49 vCPU-minutes."]}}